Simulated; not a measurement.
{"formula": "Ni3Cu", "space_group": "Imm2", "property": "optical response and colour of a metal", "method": {"name": "r²SCAN", "program": "dft", "known_error": "In our tests on 21 metals, its reflectance near 633 nm missed the measured one by 4 percentage points in the median, but by 19 to 28 in copper, TiN and AuAl₂, and in an earlier test by 38 in VN."}, "notes": ["The spectrum is that of independent particles, without local fields or spin–orbit coupling. The free electrons' damping isn't calculated, but taken as 0.1 eV. The transitions between bands are smeared by 0.1 eV, and their lifetimes, which would smooth peaks and dips, are left out.", "A reflectance is a flat surface's at normal incidence, and the colour is that of its mirror reflection in daylight. They and ε are means over polarisations. The film is free-standing and has that mean ε, and the sunlight is AM1.5G. The sphere is far smaller than the wavelength, and a value for a range is a mean over photon energy.", "r²SCAN puts the filled d bands of Cu too high, so any transitions from them begin too low, in a true metal by some tenths of an eV. These are the figures of the magnetic order that is given, and can change much with that order. The plasma energy and colour can be far off if the moments are false.", "The lowest plasmon is taken as the first energy at which ε₁ rises through zero with an ε₂ under 2, or under 5 if that zero is sharp.", "The remaining notes are on the crystal's structure and ground state.", "r²SCAN can give a metal moments that are too large, or that the real one lacks, and can choose the wrong order."], "caution": "The crystal's structure or ground state is in some doubt; see the notes after the results.", "structure": {"cell": {"a": 2.467, "b": 8.118, "c": 4.286}, "sites": [["Ni", "2a", 0, 0, 0], ["Ni", "4d", 0, 0.2528, 0.3344], ["Cu", "2b", 0, 0.5, 0.9984]], "relaxed_in": "r²SCAN", "starting_structure": "a calculated one from the Alexandria database"}, "values": {"unscreened_plasma_energy_of_free_electrons_eV": 6.08, "least_unscreened_plasma_energy_over_polarisations_eV": 5.61, "polarisation_of_plasmon_and_onset": "along a", "lowest_plasmon_eV": null, "interband_onset_eV": null, "reflectance_percent": {"450 nm": 61, "550 nm": 67, "633 nm": 69, "650 nm": 70}, "permittivity_at_633_nm": {"ε1": -14, "ε2": 19}, "interband_ε2": {"0.5 eV": 85, "0.75 eV": 52, "1 eV": 38, "1.25 eV": 35, "1.5 eV": 28, "2 eV": 18, "3 eV": 10, "5 eV": 4.8}, "plasmonic_quality_−ε1/ε2_at_633_nm": 0.72, "colour_CIELAB": {"L*": 85, "a*": 0, "b*": 5, "C*": 5}, "sunlight_absorbed_by_an_opaque_piece_percent": 28, "daylight_through_a_10_nm_film_percent": 24, "width_of_hyperbolic_range_eV": 0.0, "absorption_of_a_small_sphere_in_water_um2_per_um3": {"400 to 700 nm": 17, "700 to 1350 nm": 3.5}, "mean_interband_ε2_from_800_to_2500_nm": 44}, "ground_state": {"method": "r²SCAN", "program": "dft", "energy_above_hull_meV_per_atom": 59, "magnetic_order": "ferromagnetic"}, "notes_on_the_results": {"notes": ["The free electrons' plasma energy is 6.08 eV (6.5 along a, 5.6 along b and 6.0 along c). The plasmon is given for light polarised along a, where the crystal conducts best. That polarisation's ε₁ first rises through zero at 4.98 eV, but with an ε₂ of 4.6 that is too damped to count as a plasmon. With such a loss a zero counts only if its width is under a fifth of its energy, and this one's width is 1.24 eV. That polarisation has no plasmon up to 24 eV. By axis, the lowest plasmons are: none under 8 eV (a zero at 4.98 eV is too damped) along a, 4.86 eV along b and none under 8 eV (a zero at 4.95 eV is too damped) along c.", "Up to 8 eV, the mean ε₂ of the transitions between bands has a local peak of 8.3 at 5.8 eV. For light polarised along a, the ε₂ of the transitions between bands is already over 1 at 0.3 eV, the lowest energy that is looked at, so no onset is given.", "Between 0.5 and 5 eV, a small sphere of it in water absorbs with its most prominent peak at 4.60 eV, where its cross-section for each volume is 91 μm² per μm³ and ε is −2.1 + 4.9i for the polarisation that absorbs most. The sphere's plasmon needs ε₁ near −3.5 and a small ε₂.", "From 5.36 eV to 5.70 eV, ε₁ is negative for one polarisation and positive for another, and that is the widest of several such stretches. But to count as hyperbolic it has to be larger in size than ε₂ in both, and no such range is 0.05 eV wide. Within that stretch it comes nearest at 5.47 eV, where ε is −0.40 + 6.2i along a, 0.42 + 6.3i along b and −0.04 + 6.4i along c.", "The remaining notes are on the crystal's structure and ground state.", "Another structure of this formula, one from Alexandria in space group R-3m, lies 33 meV per atom below the crystal."]}, "run_times": {"this_property": ["r²SCAN single point with independent-particle optics (4 atoms, 5,184 k-points, 31 empty bands, spin-polarised): 11 min on 16 vCPUs (AMD EPYC)."]}}